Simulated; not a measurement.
{"formula": "SrLa2O4", "space_group": "Fd-3m", "property": "point defect", "of": {"defect": "Cl on O's site"}, "method": {"name": "r²SCAN supercell at one k-point, searched from several starting structures in PBEsol, corrected for its size, and set against HSE06's band edges", "program": "VASP 6.6.1, with our DFT code for the band edges and the permittivity, and pydefect 0.10.1 for the correction"}, "notes": ["Charges from +1 to −1 were calculated, in a supercell of 56 atoms whose images lie 10.3 Å apart. There, at one mean-value k-point, away from Γ, VASP relaxed eleven defect structures with PBEsol, and then, with r²SCAN, the best at each charge that the defect held. A relaxation stops, often at its first step in the second functional, once it is predicted to gain under 4 meV more in the first or 8 meV in the second, and that gain is counted. One that runs out of steps may have up to 50 meV left. The size correction (after Kumagai and Oba) uses a static permittivity of 16.8.", "The remaining notes are on the crystal's structure and ground state.", "The gap in r²SCAN is typically 20 to 30% too narrow, by our tests."], "caution": "Some of these results are doubtful; see the notes after them.", "structure": {"origin_choice": 2, "cell": {"a": 10.321}, "sites": [["Sr", "8a", 0.125, 0.125, 0.125], ["La", "16d", 0.5, 0.5, 0.5], ["O", "32e", 0.264, 0.264, 0.264]], "relaxed_in": "r²SCAN", "starting_structure": "a calculated one from the Materials Project"}, "values": {"host_band_gap_eV": 5.14, "stable_charges": [1, -1], "further_charges_may_be_stable": true, "transition_levels": [{"charges": "+1/-1", "above_valence_band_eV": 5.09, "below_conduction_band_eV": 0.05}], "formation_energy_with_fermi_level_at_valence_band_top_eV": {"+1": -3.43, "-1": 6.75}, "formation_energy_with_fermi_level_in_mid_gap_eV": -0.86, "growth_for_these_energies": {"favours_the_defect": "most", "chemical_potentials_from_elements_at_0_K_eV": {"Cl": -4.38, "O": -5.95}, "in_equilibrium_with": ["the phases into which the crystal would decompose, in its place", "elemental Sr", "solid SrO from the Materials Project", "solid Sr₄OCl₆ from the Materials Project"]}}, "ground_state": {"method": "r²SCAN", "program": "our DFT code", "energy_above_hull_meV_per_atom": 72, "magnetic_order": "none"}, "notes_on_the_results": {"notes": ["Aligned by the mean electrostatic potential, HSE06's valence-band top lies 0.67 eV below r²SCAN's, and its conduction-band bottom 0.19 eV above r²SCAN's, whose gap is 4.28 eV with the supercell's settings. Unless it is said below, a deep level stays put while those edges move, so its depth changes by that edge's shift.", "The level (+1/−1) is where those two charges cross, but the charge 0 may be stable between them, since the search for a trapped electron found only one that has at most a quarter of its orbital on any one atom, and whose depth this method can't give. Such a carrier can still be a small polaron that one atom shares with its neighbours. By r²SCAN or r²SCAN+rVV10, with the self-interaction taken out, most that we examined had over two thirds of their orbital on seven atoms. The charge of −1 may not be stable at all, since the state at a charge of 0 may lie lower.", "At a charge of +1, it has 1 Sr at 2.79 Å and 3 La at 2.99 Å, where O had 3 La at 2.44 Å and 1 Sr at 2.48 Å, and lies 0.6 Å off the site, and one Sr atom has moved 0.9 Å away from the defect's site. At a charge of −1, it has 1 Sr at 2.78 Å and 3 La at 2.96 Å, where O had 3 La at 2.44 Å and 1 Sr at 2.48 Å, and lies 0.7 Å off the site, and one Sr atom has moved 1.0 Å away from the defect's site.", "These energies put the crystal 72 meV per atom above its competing phases of other formulas, so it is taken as level with them, which narrows the chemical potentials' range or fixes them.", "Much of the conduction-band bottom lies on La, whose 4f levels r²SCAN misplaces, so the defect's levels are less sure than usual. At a charge of −1 the extra electrons spread widely from each of the search's usual starting structures that settled in PBEsol, whose conduction band lies too low. So four distorted starting structures were relaxed again at a k-point where that band lies 0.56 eV higher. The lowest structure that kept those electrons localised was relaxed in r²SCAN at the usual k-point, and kept them there too.", "These further numbers aren't settled. At a charge of 0 the search for a trapped electron found one that is bound by 0.52 eV, but only 25% of it lies on its leading atom. The distortion that traps the electron costs 1.33 eV, so that its light would peak at 3.29 eV.", "Cl₂ and O₂ are taken as no richer than at 1000 K and 1 bar, and all else is at 0 K. With the Fermi level less than 3.43 eV above the valence-band top its energy is below zero, so it would form until it had pushed the Fermi level back. No growth is in equilibrium with so unstable a crystal. Its own atoms' chemical potentials are on average 0.07 eV higher than those that are used, and one element's may be many times that, which would shift the formation energies, but not the levels. The supercell's shape and volume were held, and the strain around this Cl reaches its images, so the formation energies may be too high or too low.", "The level (+1/−1) lies so near the conduction-band bottom that the charge −1 may not be stable. Only the nearest neighbours are listed, so longer bonds may be left out. HSE06 often makes so wide a gap too narrow, by a few tenths of an eV or, in the widest, by over 2 eV, so levels may lie further from one edge or both than is given, and one just inside the true gap may be missed. The edges' error also passes into the formation energies of charged states, and of those with a shallow or localised carrier.", "The remaining notes are on the crystal's structure and ground state.", "Another structure of this formula, one from the Materials Project in space group Pnma, lies 30 meV per atom below the crystal."], "on_the_method": {"known_error": "Twenty donors' levels were 0.15 eV from measured ones on average, but the seven deeper than 0.1 eV were 0.4 off and the worst 1.4; formation energies were 0.5 eV off for Schottky and Frenkel pairs, nearly all in halides, and a like calculation of neutral oxygen vacancies was 0.8 eV off."}}, "run_times": {"this_property": ["Our DFT code, r²SCAN single point (14 atoms, 4×4×4 k-mesh): 8 s on 4 vCPUs (AMD EPYC).", "Our DFT code, HSE06 single point with band energies (14 atoms, 3×3×3 k-mesh, bands at 2 k-points): 36 s on 16 vCPUs (AMD EPYC).", "Our DFT code, r²SCAN single point with band energies (14 atoms, 4×4×4 k-mesh, bands at 4 k-points): 10 s on 4 vCPUs (AMD EPYC).", "Our DFT code, r²SCAN DFPT Γ-point phonons, permittivity and Born charges with their ground state (14 atoms, 4×4×4 k-mesh, further k-points of its own for the field's response): 31 s on 16 vCPUs (AMD EPYC).", "pydefect, finite-size charge corrections, 14 runs: 2 to 3 s each on 4 vCPUs (AMD EPYC), summing to 40 s.", "Its runs, timed or not, include those on the perfect crystal, and any on an element, but not those behind its hull of competing phases."]}}